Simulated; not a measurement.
{"material": "CuZn(110) on MoSi₂(001) (molybdenum disilicide structure)", "family": "metal films on silicides and a germanide", "design": {"metal": "CuZn(110)", "substrate": "MoSi2(001)"}, "interface": "CuZn(110) on MoSi₂(001) (molybdenum disilicide structure)", "metal_structure": "caesium chloride", "model": "A clean film on a clean face, at 0 K. It is strained to a common cell with at least six of its atoms to a layer, and never to a smaller one or a multiple of that, even where the two lattices match, so it usually meets the face at many different sites. The work of adhesion is the work to part them, or twice the metal's surface energy if that is less. The contact angle follows from it by the Young–Dupré equation.", "method": "r²SCAN+rVV10 with PAW at 450 eV, in the DFT code. The learned potential PET-MAD searched for the face's reconstruction and the film's placing, and DFT relaxed the lowest that it found, with the ceramic's lower half held and the film's outer layers rigid. There is no dipole correction. Each material's crystal and surface energy, and an insulator's band edges, were calculated once beforehand, and aren't among this design's timed runs.", "check_against_measurements": {"summary": "No measurement of wetting was found for these crystals, so the values are unchecked. On insulating oxides and halides, the same method's changes were 0.73 J/m² off, against 0.84 for predicting none.", "properties": {}}, "warnings": ["The film is perfectly ordered, and none of its elements is let gather at a face. Its contact angle is only formal."], "work_of_adhesion_J_per_m2": 2.71, "work_to_part_J_per_m2": 2.71, "work_to_part_before_sides_relax_J_per_m2": 2.98, "work_to_part_by_PET_MAD_J_per_m2": 2.01, "given_back_as_sides_relax_J_per_m2": {"film": 0.23, "ceramic": 0.05}, "contact_angle_degrees": 47, "metal_surface_energy_J_per_m2": 1.61, "ceramic_surface_energy_mean_of_both_faces_J_per_m2": 2.74, "first_layer_above_highest_ceramic_atom_angstrom": 1.9, "first_layer_to_nearest_ceramic_atom": {"Cu–Si": {"least_angstrom": 2.27, "mean_angstrom": 2.36, "film_atoms": 5, "film_atoms_near_the_least": 5, "near_means_within_angstrom": 0.35}, "Cu–Mo": {"least_angstrom": 3.06, "mean_angstrom": 3.34, "film_atoms": 5, "film_atoms_near_the_least": 3, "near_means_within_angstrom": 0.35}, "Zn–Si": {"least_angstrom": 2.35, "mean_angstrom": 2.46, "film_atoms": 5, "film_atoms_near_the_least": 5, "near_means_within_angstrom": 0.35}, "Zn–Mo": {"least_angstrom": 3.11, "mean_angstrom": 3.44, "film_atoms": 5, "film_atoms_near_the_least": 3, "near_means_within_angstrom": 0.35}}, "in_the_top_angstrom_of_a_cell_of_the_bare_face": "1 Si", "area_angstrom2": 61.3, "film_principal_strains": [0.0435, -0.0162], "angle_as_laid_between_film_shortest_in_plane_bond_and_face_shortest_repeat_degrees": 7.1, "k_mesh": [4, 3, 1], "crystals": ["MoSi₂ is indexed in I4/mmm, with a = 3.197 Å, c = 7.811 Å, as DFT relaxed it. It started from the Crystallography Open Database's entry 1010282, which PET-MAD relaxed first.", "CuZn is indexed in Pm-3m, with a = 2.906 Å, as DFT relaxed it. It started from the Crystallography Open Database's entry 9008814, which PET-MAD relaxed first."], "structure_relaxed_by_PET_MAD": {"cell_angstrom": [[3.197, 6.393, 0.0], [-6.393, 6.393, 0.0], [0.0, 0.0, 29.434]], "elements": ["Si", "Si", "Si", "Si", "Si", "Si", "Mo", "Mo", "Mo", "Mo", "Mo", "Mo", "Si", "Si", "Si", "Si", "Si", "Si", "Si", "Si", "Si", "Si", "Si", "Si", "Mo", "Mo", "Mo", "Mo", "Mo", "Mo", "Si", "Si", "Si", "Si", "Si", "Si", "Si", "Si", "Si", "Si", "Si", "Si", "Mo", "Mo", "Mo", "Mo", "Mo", "Mo", "Si", "Si", "Si", "Si", "Si", "Si", "Zn", "Zn", "Zn", "Zn", "Zn", "Cu", "Cu", "Cu", "Cu", "Cu", "Zn", "Zn", "Zn", "Zn", "Zn", "Cu", "Cu", "Cu", "Cu", "Cu", "Zn", "Zn", "Zn", "Zn", "Zn", "Cu", "Cu", "Cu", "Cu", "Cu", "Zn", "Zn", "Zn", "Zn", "Zn", "Cu", "Cu", "Cu", "Cu", "Cu"], "positions_angstrom": [[-1.598, 4.795, 5.5], [-1.598, 7.992, 5.5], [-4.795, 4.795, 5.5], [-4.795, 7.992, 5.5], [1.598, 4.795, 5.5], [-1.598, 1.599, 5.5], [-3.197, 3.197, 6.724], [-3.197, 6.394, 6.724], [-3.197, 9.59, 6.724], [0.0, 0.0, 6.724], [0.0, 3.197, 6.724], [0.0, 6.394, 6.724], [-1.598, 4.795, 8.0], [-1.598, 7.992, 8.0], [-4.795, 4.795, 8.0], [-4.795, 7.992, 8.0], [1.599, 4.795, 8.0], [-1.598, 1.599, 8.0], [-3.196, 3.197, 9.302], [-3.196, 6.394, 9.302], [-3.196, 9.59, 9.302], [-6.393, 6.394, 9.302], [0.0, 3.197, 9.302], [0.0, 6.394, 9.302], [-1.598, 4.795, 10.603], [-1.598, 7.992, 10.603], [-4.795, 4.795, 10.603], [-4.795, 7.992, 10.603], [1.598, 4.795, 10.603], [-1.598, 1.598, 10.603], [-3.199, 3.196, 11.892], [-3.201, 6.392, 11.892], [-3.196, 9.589, 11.879], [-6.395, 6.397, 11.877], [-0.004, 3.2, 11.885], [0.002, 6.396, 11.89], [-1.608, 4.801, 13.194], [-1.597, 7.979, 13.187], [-4.796, 4.791, 13.188], [-4.797, 7.989, 13.175], [1.6, 4.802, 13.17], [-1.606, 1.61, 13.198], [-3.208, 3.201, 14.494], [-3.216, 6.39, 14.504], [-3.203, 9.578, 14.451], [-6.392, 6.402, 14.438], [-0.004, 3.213, 14.47], [0.012, 6.389, 14.489], [-1.567, 4.82, 15.727], [-1.601, 7.993, 15.712], [-4.913, 4.773, 15.742], [-4.856, 8.003, 15.724], [1.674, 4.771, 15.697], [-1.535, 1.601, 15.76], [-0.71, 9.025, 17.778], [-2.741, 12.74, 17.585], [-4.517, 16.352, 17.856], [-0.106, 13.991, 17.734], [-5.379, 11.414, 17.973], [-1.06, 6.438, 17.507], [-3.158, 10.187, 17.477], [-5.02, 13.902, 17.986], [-0.127, 11.47, 17.435], [-2.272, 15.265, 17.831], [-6.156, 12.984, 19.874], [-1.577, 10.57, 19.705], [-3.491, 14.341, 19.851], [0.952, 11.814, 19.744], [-4.063, 9.314, 19.804], [-1.885, 7.956, 19.794], [-3.738, 11.851, 19.771], [0.621, 9.191, 19.871], [-1.263, 13.086, 19.768], [-3.193, 16.784, 19.908], [-0.799, 8.924, 21.879], [-2.717, 12.761, 21.879], [-4.635, 16.597, 21.879], [-0.159, 14.039, 21.879], [-5.274, 11.482, 21.879], [-1.118, 6.367, 21.879], [-3.036, 10.203, 21.879], [-4.954, 14.039, 21.879], [-0.479, 11.482, 21.879], [-2.397, 15.318, 21.879], [-6.233, 13.4, 23.934], [-1.758, 10.843, 23.934], [-3.676, 14.679, 23.934], [0.8, 12.121, 23.934], [-4.315, 9.564, 23.934], [-2.077, 8.285, 23.934], [-3.995, 12.121, 23.934], [0.48, 9.564, 23.934], [-1.438, 13.4, 23.934], [-3.356, 17.236, 23.934]]}, "structure_relaxed_by_DFT": {"cell_angstrom": [[3.197, 6.393, 0.0], [-6.393, 6.393, 0.0], [0.0, 0.0, 29.434]], "elements": ["Si", "Si", "Si", "Si", "Si", "Si", "Mo", "Mo", "Mo", "Mo", "Mo", "Mo", "Si", "Si", "Si", "Si", "Si", "Si", "Si", "Si", "Si", "Si", "Si", "Si", "Mo", "Mo", "Mo", "Mo", "Mo", "Mo", "Si", "Si", "Si", "Si", "Si", "Si", "Si", "Si", "Si", "Si", "Si", "Si", "Mo", "Mo", "Mo", "Mo", "Mo", "Mo", "Si", "Si", "Si", "Si", "Si", "Si", "Zn", "Zn", "Zn", "Zn", "Zn", "Cu", "Cu", "Cu", "Cu", "Cu", "Zn", "Zn", "Zn", "Zn", "Zn", "Cu", "Cu", "Cu", "Cu", "Cu", "Zn", "Zn", "Zn", "Zn", "Zn", "Cu", "Cu", "Cu", "Cu", "Cu", "Zn", "Zn", "Zn", "Zn", "Zn", "Cu", "Cu", "Cu", "Cu", "Cu"], "positions_angstrom": [[-1.598, 4.795, 5.5], [-1.598, 7.992, 5.5], [-4.795, 4.795, 5.5], [-4.795, 7.992, 5.5], [1.598, 4.795, 5.5], [-1.598, 1.599, 5.5], [-3.197, 3.197, 6.724], [-3.197, 6.394, 6.724], [-3.197, 9.59, 6.724], [0.0, 0.0, 6.724], [0.0, 3.197, 6.724], [0.0, 6.394, 6.724], [-1.598, 4.795, 8.0], [-1.598, 7.992, 8.0], [-4.795, 4.795, 8.0], [-4.795, 7.992, 8.0], [1.599, 4.795, 8.0], [-1.598, 1.599, 8.0], [-3.196, 3.197, 9.302], [-3.196, 6.394, 9.302], [-3.196, 9.59, 9.302], [-6.393, 6.394, 9.302], [0.0, 3.197, 9.302], [0.0, 6.394, 9.302], [-1.598, 4.795, 10.603], [-1.598, 7.992, 10.603], [-4.795, 4.795, 10.603], [-4.795, 7.992, 10.603], [1.598, 4.795, 10.603], [-1.598, 1.598, 10.603], [-3.197, 3.196, 11.912], [-3.195, 6.392, 11.908], [-3.19, 9.59, 11.894], [-6.394, 6.393, 11.893], [-0.002, 3.195, 11.904], [0.002, 6.393, 11.907], [-1.599, 4.797, 13.23], [-1.589, 7.974, 13.225], [-4.784, 4.791, 13.222], [-4.79, 7.988, 13.202], [1.597, 4.8, 13.206], [-1.605, 1.61, 13.228], [-3.195, 3.204, 14.536], [-3.206, 6.388, 14.555], [-3.19, 9.581, 14.475], [-6.387, 6.397, 14.461], [-0.0, 3.198, 14.507], [0.015, 6.383, 14.527], [-1.532, 4.825, 15.747], [-1.59, 8.003, 15.73], [-4.941, 4.777, 15.757], [-4.862, 7.997, 15.72], [1.699, 4.756, 15.73], [-1.519, 1.576, 15.784], [-0.674, 9.024, 17.73], [-2.723, 12.74, 17.536], [-4.527, 16.334, 17.81], [-0.101, 13.973, 17.687], [-5.349, 11.41, 17.967], [-1.033, 6.431, 17.523], [-3.126, 10.163, 17.481], [-4.995, 13.883, 17.986], [-0.124, 11.475, 17.374], [-2.296, 15.29, 17.77], [-6.167, 13.015, 19.854], [-1.59, 10.598, 19.663], [-3.48, 14.388, 19.828], [0.939, 11.841, 19.712], [-4.075, 9.344, 19.762], [-1.89, 7.992, 19.743], [-3.735, 11.91, 19.755], [0.614, 9.229, 19.844], [-1.263, 13.112, 19.74], [-3.214, 16.822, 19.878], [-0.791, 8.932, 21.838], [-2.709, 12.768, 21.838], [-4.627, 16.604, 21.838], [-0.151, 14.046, 21.838], [-5.266, 11.489, 21.838], [-1.11, 6.374, 21.838], [-3.028, 10.21, 21.838], [-4.946, 14.046, 21.838], [-0.471, 11.489, 21.838], [-2.389, 15.325, 21.838], [-6.225, 13.407, 23.894], [-1.75, 10.85, 23.894], [-3.668, 14.686, 23.894], [0.808, 12.128, 23.894], [-4.307, 9.571, 23.894], [-2.069, 8.292, 23.894], [-3.988, 12.128, 23.894], [0.488, 9.571, 23.894], [-1.43, 13.407, 23.894], [-3.348, 17.243, 23.894]]}, "run_times": ["search of a film's placings with PET-MAD (94 atoms): 69 s on 16 vCPUs (AMD EPYC).", "r²SCAN+rVV10 relaxation of a slab, 5 runs (40 to 94 atoms): 29 to 208 s each on 16 vCPUs (AMD EPYC, Intel Xeon)."]}